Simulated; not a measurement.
{"formula": "Ni2ScSbO6", "space_group": "R3", "property": "piezoelectric response", "method": {"name": "PBEsol+U (U = 6.2 eV on Ni), from the Berry phases and stresses of strained cells, the Born charges and the vibrations at Γ, at 0 K, in its magnetic order", "program": "dft", "known_error": "In our tests of r²SCAN on three crystals like wurtzite, d₃₃ was 2 to 20% from the measured one, and a soft crystal's coefficients, or those whose electrons' and atoms' parts largely cancel, can be much further off; none of those tests was in PBEsol+U."}, "notes": ["The coefficients are the independent ones of one domain, in Voigt's notation, with x along a and y in the plane of a and b. e is for a held strain, and d for a free crystal.", "The values leave out spin–orbit coupling.", "The remaining notes are on the crystal's structure and ground state.", "In our tests on oxides of divalent Mn or Ni, the gap in r²SCAN with a U was mostly too narrow, by up to 1.8 eV.", "r²SCAN+U can choose the wrong magnetic order, or give one to a crystal that really has none."], "caution": "Some of these results are doubtful; see the notes after them.", "values": {"largest_longitudinal_e_C_per_m2": 0.45, "largest_longitudinal_d_pC_per_N": 2.5, "largest_shear_d_pC_per_N": 4.9, "size_of_hydrostatic_d_pC_per_N": 0.4, "largest_longitudinal_g_mV_m_per_N": 21.7, "largest_thickness_coupling_k2_percent": 0.6, "largest_shear_thickness_coupling_k2_percent": 1.9, "largest_clamped_film_e31f_C_per_m2": 0.51, "largest_harvesting_figure_GPa": 2.3, "e_C_per_m2": {"e11": -0.15, "e14": 0.0, "e15": 0.39, "e22": 0.22, "e31": 0.0, "e33": -0.21}, "d_pC_per_N": {"d11": -0.8, "d14": 0.0, "d15": 3.9, "d22": 1.2, "d31": 0.3, "d33": -1.1}, "elastic_constants_GPa": {"C11": 302, "C12": 139, "C13": 127, "C33": 271, "C44": 96.4, "C14": -5.0, "C15": -3.6}}, "structure": {"cell": {"a": 5.174, "c": 14.067}, "sites": [["Ni", "3a", 0, 0, 0], ["Ni", "3a", 0, 0, 0.4951], ["Sc", "3a", 0, 0, 0.2033], ["Sb", "3a", 0, 0, 0.6967], ["O", "9b", 0.0298, 0.3472, 0.7642], ["O", "9b", 0.0375, 0.6667, 0.269]], "relaxed_in": "r²SCAN+U (U = 2.4 eV on Ni)", "starting_structure": "a calculated one from the Materials Project"}, "ground_state": {"method": "r²SCAN+U", "program": "dft", "energy_above_hull_meV_per_atom": 0, "magnetic_order": "ferrimagnetic"}, "notes_on_the_results": {"notes": ["Perturbation theory here doesn't take r²SCAN+U with spin, so the crystal was relaxed again in PBEsol+U, with a U of 6.2 eV on Ni. These results are for that crystal, and the structure that is given is the one from which it began. The new cell is 0.1% smaller, and its gap on the k-mesh is 2.99 eV. Part of any difference from a crystal whose values are in another functional is then the functional's.", "The longitudinal e is largest in size along (x, y, z) = (0.18, 0.90, 0.41), at +0.45 C/m². Of that, −0.10 comes from the electrons with the atoms held, and +0.55 from the atoms' shifts, to which the vibration at 232 cm⁻¹ (48% Ni and 38% Sc, by kinetic energy) gives +0.31.", "A plate's most nearly longitudinal thickness vibration has a coupling k² of up to 0.6%, with the plate's normal along (x, y, z) = (0.18, 0.91, 0.38). Along it, the static permittivity with the cell held is 12.7, and the stiffness against stretching is 313 GPa. A shear thickness vibration's k² is up to 1.9%, with the normal along (x, y, z) = (0.66, 0.75, 0.00).", "In a film that its substrate holds in the plane, the transverse coefficient e₃₁,f, which is the charge on its faces for a stretch in the plane, is up to 0.51 C/m² in size, with the film's normal along (x, y, z) = (−0.57, −0.57, 0.59). The harvesting figure e₃₁,f²/ε is up to 2.3 GPa, with the normal along (x, y, z) = (−0.15, 0.81, 0.57), where the film's relative permittivity is 13.0.", "In size, the largest longitudinal d is 2.5 pC/N, along (x, y, z) = (0.18, 0.90, 0.40). The largest voltage coefficient g of a plate with electrodes on its faces, which is d over the free crystal's permittivity, both along its normal, is 21.7 mV m/N, along (x, y, z) = (0.18, 0.90, 0.40). The largest shear coefficient of any cut is 4.9 pC/N in size, with the field along (x, y, z) = (0.66, 0.75, 0.00), and the shear in a plane that contains the field. The hydrostatic coefficient, which is the polarisation that an equal pressure on all sides gives, is 0.4 pC/N in size. For a field along the polar axis, in whichever sense gives the larger result, the least of the three principal strain coefficients is −0.3 pC/N. That is no further from zero than its error of 0.8 pC/N, so its sign isn't settled.", "The remaining notes are on the crystal's structure and ground state.", "Its opposed Ni moments are equal, as in an antiferromagnet, and it counts as ferrimagnetic only because no symmetry relates their sites."]}, "run_times": {"this_property": ["PBEsol+U single point, 2 runs (10 atoms, spin-polarised): 11 s (98 k-points) and 32 s (7×7×7 k-mesh) on 4 vCPUs.", "PBEsol+U relaxation (10 atoms, 98 k-points, spin-polarised, 6 steps): 38 s on 4 vCPUs (Intel Xeon).", "PBEsol+U single point with band energies, 3 runs (10 atoms, 7×7×7 k-mesh, spin-polarised): from 25 s (bands at 15 k-points) to 62 s (bands at 18 k-points) on 4 vCPUs, summing to 2.2 min.", "PBEsol+U DFPT Γ-point phonons, permittivity and Born charges with their ground state (10 atoms, 98 k-points, 128-point k-mesh for the field's response in a reduced basis, spin-polarised): 5.1 min on 16 vCPUs (Intel Xeon).", "PBEsol+U single point with Berry-phase polarisation, 5 runs (10 atoms, 5×5×5 k-mesh, spin-polarised): 18 to 40 s each on 4 vCPUs (AMD EPYC), summing to 2.9 min.", "Together these used 1.8 vCPU-hours."]}}